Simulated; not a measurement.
{"formula": "C11H13N2O2PS", "space_group": "P-1", "property": "refractive index and optical absorption", "method": {"name": "r²SCAN+rVV10 by independent particles, moved to HSE06's gap, without excitons, local fields, phonons or spin–orbit coupling", "program": "dft", "known_error": "In our tests on three crystals of molecules or rare-gas atoms the refractive index was 6 to 9% too high, partly because their relaxed cells are denser than the measured ones."}, "notes": ["Local fields, which are strong in a molecule or a molecular ion, would lower the index most along its bonds, and can halve the birefringence, though they hardly changed a carbonate's.", "The onsets rest on HSE06's gap, which is too narrow in such crystals, and leave out excitons, which lower a real edge and so take back much of that error, or reverse it. In our two tests, that gap lay 0.3 and 0.4 eV above the measured edge of absorption.", "Coordinates of k are in the reciprocal axes of the conventional cell.", "The remaining notes are on the crystal's structure and ground state.", "In a crystal of molecules, the gap in r²SCAN+rVV10 was typically 35 to 45% narrower than by G₀W₀ in our tests."], "structure": {"cell": {"a": 6.813, "b": 9.796, "c": 10.185, "alpha": 61.21, "beta": 77.49, "gamma": 83.14}, "sites": [["C", "2i", 0.1048, 0.254, 0.059], ["C", "2i", 0.1094, 0.1044, 0.1824], ["C", "2i", 0.1123, 0.657, 0.601], ["C", "2i", 0.2045, 1.0008, 0.8309], ["C", "2i", 0.2073, 0.9304, 0.4411], ["C", "2i", 0.2241, 0.0751, 0.2935], ["C", "2i", 0.2198, 0.3702, 0.0436], ["C", "2i", 0.3102, 0.1417, 0.693], ["C", "2i", 0.3154, 0.5745, 0.6167], ["C", "2i", 0.343, 0.1933, 0.2726], ["C", "2i", 0.3429, 0.3396, 0.1482], ["H", "2i", 0.0003, 0.5828, 0.6061], ["H", "2i", 0.0118, 0.2774, 0.976], ["H", "2i", 0.0576, 0.6888, 0.6915], ["H", "2i", 0.2045, 1.0021, 0.9376], ["H", "2i", 0.2137, 0.4862, 0.9485], ["H", "2i", 0.2735, 0.8921, 0.8371], ["H", "2i", 0.3022, 0.4652, 0.7228], ["H", "2i", 0.3614, 0.1178, 0.597], ["H", "2i", 0.3681, 0.5464, 0.5236], ["H", "2i", 0.4264, 0.646, 0.6166], ["H", "2i", 0.4313, 0.184, 0.7177], ["H", "2i", 0.4339, 0.167, 0.3573], ["H", "2i", 0.4328, 0.431, 0.1348], ["P", "2i", 0.0615, 0.7981, 0.3051], ["O", "2i", 0.1584, 0.2674, 0.6519], ["O", "2i", 0.2675, 0.9225, 0.5499], ["N", "2i", 0.001, 0.9843, 0.1987], ["N", "2i", 0.1177, 0.8032, 0.4557], ["S", "2i", 0.2601, 0.6911, 0.2205]], "relaxed_in": "r²SCAN+rVV10", "starting_structure": "a measured one from the Crystallography Open Database"}, "values": {"refractive_index_at_long_wavelengths": 1.78, "electronic_permittivity": 3.16, "refractive_index_at_589_nm": 1.83, "refractive_index_at_589_nm_by_polarisation": {"at 45° from a": 1.67, "at 46° from c": 1.87, "at 25° from b": 1.93}, "birefringence_at_long_wavelengths": 0.219, "birefringence_at_589_nm": 0.255, "abbe_number": 22, "onset_of_direct_absorption_at_1_per_μm_eV": 4.04, "onset_above_band_gap_eV": 0.01, "onset_of_direct_absorption_at_10_per_μm_eV": 4.11, "direct_absorption_at_589_nm_per_μm": 0, "efficiency_of_an_ideal_solar_cell_0.5_μm_thick_by_direct_absorption_percent": 0.0}, "ground_state": {"method": "r²SCAN+rVV10", "program": "dft", "energy_above_hull_meV_per_atom": 201, "magnetic_order": "none"}, "notes_on_the_results": {"notes": ["Every transition is moved up by 0.81 eV, which makes the least direct gap 4.04 eV, as in HSE06. That is also its band gap, to within 0.02 eV.", "The transition across r²SCAN+rVV10's least direct gap, at the zone-boundary point k = (0.5, 0, 0.5), is weak: its Kane energy 2|p|²/m is 0.47 eV, as a mean over polarisations. The first transition at that point whose mean Kane energy is 1 eV or more lies 1.17 eV higher. But absorption is strong just above that gap, so the transition across the least direct gap doesn't describe the edge.", "Some polarisation reaches 1 per μm at 4.04 eV, and at 4.15 eV all of them do, a spread of 0.12 eV. The first polarisation lies at 35° from c and the last at 40° from a, 84° apart.", "Up to 11 eV, the mean ε₂, smoothed by 0.1 eV, has peaks of 1.9 at 4.2 eV, 4.7 at 5.3 eV, 2.6 at 6.4 eV and 1.8 at 7.9 eV.", "The remaining notes are on the crystal's structure and ground state.", "Its volume ends 7% smaller than in the measured structure from which it began. The calculation leaves out thermal and zero-point expansion."]}, "run_times": {"this_property": ["HSE06 single point with band energies (60 atoms, 12 k-points, bands at 6 k-points): 23 s on 16 vCPUs (AMD EPYC).", "r²SCAN+rVV10 single point with independent-particle optics (60 atoms, 36 k-points, 233 bands, k·p interpolation between the k-points): 83 s on 16 vCPUs (Intel Xeon).", "r²SCAN+rVV10 single point with independent-particle optics (60 atoms, 36 k-points, 1 k-point for the optics, 84 empty bands): 45 s on 16 vCPUs (Intel Xeon).", "Together these used 40 vCPU-minutes."]}}